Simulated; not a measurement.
{"formula": "C6H11N3", "space_group": "C2/c", "property": "point defect", "of": {"defect": "O on N's site", "site": ["N", "8f", 0.1529, 0.3031, 0.002]}, "method": {"name": "r²SCAN+rVV10 supercell at one k-point, searched from several starting structures in PBEsol, corrected for its size, and set against HSE06's band edges", "program": "VASP 6.6.1, with our DFT code for the band edges and the permittivity, and pydefect 0.10.1 for the correction"}, "notes": ["Only the nearest neighbours are listed, so longer bonds may be left out.", "The remaining notes are on the crystal's structure and ground state.", "In a crystal of molecules, the gap in r²SCAN+rVV10 was typically 35 to 45% narrower than by G₀W₀ in our tests."], "caution": "Some of these results are doubtful; see the notes after them.", "structure": {"cell": {"a": 18.629, "b": 7.373, "c": 9.602, "beta": 101.21}, "sites": [["C", "8f", 0.049, 0.2235, 0.0972], ["C", "8f", 0.0766, 0.3555, -0.0039], ["C", "8f", 0.1001, 0.0807, 0.6864], ["C", "8f", 0.1586, 0.1373, 0.0509], ["C", "8f", 0.1558, 0.2173, 0.6544], ["C", "8f", 0.2286, 0.1232, 0.6586], ["H", "8f", 0.0089, 0.1883, 0.4318], ["H", "8f", 0.0447, 0.3409, 0.8872], ["H", "8f", 0.0459, 0.1421, 0.6764], ["H", "8f", 0.0605, 0.2759, 0.207], ["H", "8f", 0.072, 0.4965, 0.0274], ["H", "8f", 0.1162, 0.0299, 0.7958], ["H", "8f", 0.137, 0.2745, 0.5484], ["H", "8f", 0.1619, 0.3268, 0.7321], ["H", "8f", 0.2321, 0.2841, 0.3751], ["H", "8f", 0.2481, 0.4186, 0.2321], ["H", "8f", 0.2653, 0.0922, 0.0396], ["N", "8f", 0.0951, 0.067, 0.0851], ["N", "8f", 0.1529, 0.3031, 0.002], ["N", "8f", 0.2185, 0.0318, 0.0621]], "relaxed_in": "r²SCAN+rVV10", "starting_structure": "a measured one from the Crystallography Open Database"}, "values": {"stable_charges": null, "transition_levels": null, "formation_energy_with_fermi_level_at_valence_band_top_eV": null, "formation_energy_with_fermi_level_in_mid_gap_eV": null}, "ground_state": {"method": "r²SCAN+rVV10", "program": "our DFT code", "energy_above_hull_meV_per_atom": 141, "magnetic_order": "none"}, "notes_on_the_results": {"notes": ["Charges from +1 to −1 were calculated, in a supercell of 160 atoms whose images lie 10.0 Å apart. There, at one mean-value k-point, away from Γ, VASP relaxed twelve defect structures with PBEsol, and then, with r²SCAN+rVV10, the best at each charge that the defect held. A relaxation stops, often at its first step in the second functional, once it is predicted to gain under 4 meV more in the first or 8 meV in the second, and that gain is counted. One that runs out of steps may have up to 50 meV left. The size correction (after Kumagai and Oba) uses a static permittivity of 2.9 to 3.5 by axis. Of three sites it is on the one that is lowest at a charge of +1, by 0.08 and 1.52 eV in PBEsol. Its other charges were started only there, and on another site its levels may differ.", "The band edges are HSE06's, by our DFT code, 5.4 eV apart. Aligned by the mean electrostatic potential, HSE06's valence-band top lies 0.54 eV below r²SCAN+rVV10's, and its conduction-band bottom 0.44 eV above r²SCAN+rVV10's, whose gap is 4.39 eV with the supercell's settings. Unless it is said below, a deep level stays put while those edges move, so its depth changes by that edge's shift.", "The defect's levels aren't settled, since at a charge of −1 the whole cell rearranged.", "The study goes on without counting those runs of the defect, so none of the numbers below is settled. As the Fermi level rises through the gap, the defect's charge goes from +1 to −1. (+1/−1) lies 3.23 eV above the valence-band top and 2.13 eV below the conduction-band bottom. It takes more than one electron at once, but there the charge 0 lies 0.04 eV higher, so near that a negative U isn't shown.", "At a charge of +1, it has 2 C at 1.37 to 1.46 Å, where N had 2 C at 1.31 to 1.46 Å, and one H atom has moved 0.8 Å off its site. At a charge of −1, it has 1 C at 1.36 Å, where N had 2 C at 1.31 to 1.46 Å (of which 1 C is now 2.91 Å away), and lies 1.4 Å off the site, and 6 H atoms have moved 0.6 to 0.8 Å off their sites.", "Formation energy, not settled: 1.94 eV with the Fermi level in mid-gap (−0.75 eV at the valence-band top and 0.35 eV at the conduction-band bottom), with chemical potentials, counted from the elements at 0 K, of −2.62 eV for O and −0.49 eV for N, in equilibrium with elemental C, solid CH₄ from the Materials Project, solid NH₃ from the Materials Project and solid NH₃·H₂O. By these energies the crystal can't form from H₂ and N₂ at 1000 K and 1 bar (−0.71 eV for H and −1.03 eV for N), so, of the growths that its competing phases allow, the one that needs the least of those gases is taken, whether or not it is the best. Where the energy is below zero, the defect would form until it had moved the Fermi level. These energies put the crystal 141 meV per atom above its competing phases of other formulas, so it is taken as level with them, which narrows the chemical potentials' range or fixes them.", "At a charge of −1 the defect can capture a hole from the valence-band top, which frees 3.20 eV. Its luminescence isn't settled, since its levels aren't, so these numbers are only for information. The atoms then move, by 9.9 amu^½ Å in mass-weighted distance, and give 1.40 eV to phonons, so the emission peaks at 1.80 eV. Of that relaxation, 0.13 eV is the correction for the cell's size, mostly for the ions' polarisation beyond it. The motion and its forces are only those within the cell. By the forces that set off that motion, the phonons' mean energy is 72 meV, and so the Huang–Rhys factor is 19. That makes the band 0.75 eV wide at half its height in the cold, and 0.79 eV at 300 K. The two states' parabolas cross 0.58 eV up, which is the classical barrier to capture without light. Any error in HSE06's gap passes into these energies. This capture is at the level (0/−1), 3.20 eV above the valence-band top and 2.17 eV below the conduction-band bottom. That isn't among the levels above, since the state at a charge of 0 misses being stable by 0.04 eV where it comes nearest. In that state, with one unpaired electron and 56% of the atoms' spin on one C, it has 2 C at 1.44 Å, where N had 2 C at 1.31 to 1.46 Å, and lies 0.3 Å off the site.", "At a charge of −1 at least one starting structure didn't settle, or rearranged the whole cell, and is left out.", "These further numbers aren't settled. Another state at a charge of −1 isn't counted, since the whole cell rearranged. If it is counted, then by r²SCAN+rVV10's own states, at +1, 0 and −1, (+1/−1) lies 2.47 eV below the conduction-band bottom.", "The remaining notes are on the crystal's structure and ground state.", "Its volume ends 6% smaller than in the measured structure from which it began. The calculation leaves out thermal and zero-point expansion."], "on_the_method": {"known_error": "Twenty donors' levels were 0.15 eV from measured ones on average, but the seven deeper than 0.1 eV were 0.4 off and the worst 1.4; formation energies were 0.5 eV off for Schottky and Frenkel pairs, nearly all in halides, and a like calculation of neutral oxygen vacancies was 0.8 eV off."}}, "run_times": {"this_property": ["Our DFT code, r²SCAN single point, 2 runs (80 atoms): 8 s (15 k-points) and 40 s (72 k-points) on 16 vCPUs (Intel Xeon).", "Our DFT code, r²SCAN single point with band energies, 3 runs (80 atoms): from 11 s (15 k-points, bands at 16 k-points) to 25 s (15 k-points, bands at 51 k-points) on 16 vCPUs, summing to 54 s.", "Our DFT code, HSE06 single point with band energies (80 atoms, 9 k-points, bands at 2 k-points): 4.7 min on 16 vCPUs (Intel Xeon).", "Our DFT code, r²SCAN DFPT Γ-point phonons, permittivity and Born charges with their ground state (80 atoms, 15 k-points, further k-points of its own for the field's response): 3.6 min on 16 vCPUs (Intel Xeon).", "pydefect, finite-size charge corrections, 15 runs: 2 to 3 s each on 4 vCPUs, summing to 32 s.", "Its runs, timed or not, include those on the perfect crystal, and any on an element, but not those behind its hull of competing phases."]}}